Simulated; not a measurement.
{"formula": "BaAgInGe2", "space_group": "I-4m2", "property": "surface energy and work function", "of": {"face": "(1 1 2)", "termination": "Ge, with BaAgIn at 0.65 Å beneath it as cut"}, "method": {"name": "r²SCAN on a slab", "program": "dft", "known_error": "In our r²SCAN tests, work functions were 0.2 eV too low on average and up to 0.7 (37 faces of 16 crystals), and five elements' mean surface energies within 21% of measurement; compounds' are untested."}, "notes": ["The surface stress is rough: in our test on one face of a metal, it went from 0.8 to 1.9 N/m with the mesh and the thickness.", "The cut breaks 9.3 Ba–Ge (3.57 Å), 4.6 Ag–Ge (2.80 Å), 4.6 Ag–In (3.33 Å), 4.6 Ba–Ag (3.64 Å), 4.6 Ba–In (3.64 Å) and 4.6 In–Ge (2.80 Å) bonds per nm², for the two new faces together.", "The slab is bare and stoichiometric. A learned potential (PET-OMat) chose its cut and starting positions, from which r²SCAN relaxed it. A reconstruction may have been missed, and no other thickness was tried."], "structure": {"cell": {"a": 4.714, "c": 11.072}, "sites": [["Ba", "2a", 0, 0, 0], ["Ag", "2c", 0, 0.5, 0.25], ["In", "2d", 0, 0.5, 0.75], ["Ge", "4e", 0, 0, 0.3858]], "relaxed_in": "r²SCAN", "starting_structure": "a calculated one from the Alexandria database", "slab": {"atoms": 30, "thickness_A": 17.1, "surface_cell": {"a": 6.46, "b": 6.67, "gamma": 90.0}}}, "values": {"surface_energy_J_per_m2": 0.51, "work_function_eV": 3.77, "tensile_surface_stress_averaged_over_directions_N_per_m": 1.7, "outer_atoms_move_out_from_slab_middle_A": {"Ge": -0.09}}, "ground_state": {"method": "r²SCAN", "program": "dft", "energy_above_hull_meV_per_atom": 36, "magnetic_order": "none"}, "run_times": {"this_property": ["The learned potential PET-OMat, first guess at the structure, which DFT may not use (5 atoms): 9 s on 4 vCPUs (AMD EPYC).", "The learned potential PET-OMat, screening and relaxations of candidate slabs, 4 runs (at most 112 atoms): from 28 s (1 face) to 3.0 min (12 faces) on 16 vCPUs, summing to 5.1 min.", "r²SCAN relaxation in a fixed cell, 4 runs (cell with vacuum): from 26 s (20 atoms, 64 k-points, 6 steps) to 2.1 min (30 atoms, 36 k-points, 5 steps) on 16 vCPUs, summing to 5.5 min.", "r²SCAN single point, 6 runs: from 63 s (20 atoms, 144 k-points, cell with vacuum) to 2.8 min (40 atoms, 54 k-points, cell with vacuum) on 16 vCPUs (Intel Xeon), summing to 9.6 min.", "r²SCAN single point, 2 runs (5 atoms): 2.8 min (2,160 k-points) and 5.0 min (1,863 k-points) on 4 vCPUs (Intel Xeon).", "Together these used 5.9 vCPU-hours.", "These runs were for 4 cuts of its faces together."]}}